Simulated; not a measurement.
{"material": "Fm-3m BaF₂(110) on P6₃/mmc Ru(10-10)", "what": "A dielectric film's permittivity, and the inverse capacitance of its ideal interface, calculated in r²SCAN+rVV10", "check_against_measurements": "The interface capacitance from this method failed its check against measurements, so it is only an ideal, abrupt interface's and shouldn't be taken for a real device's. On six measured capacitors it did worse than guessing, being about 60 m²/F too low for two of amorphous Al₂O₃, for which sapphire stood in, and from 7 too low to 9 too high for the others. The permittivities were far better than guessing, but also missed the bars that were set beforehand: the static one through a few crystals with soft modes, and the electronic one narrowly.", "cell": {"method": "Both lattices are from r²SCAN+rVV10 in VASP, and the electrode is strained to fit the film. This is the pair's smallest fit, whose faces needn't be those that would grow. The learned potential PET-MAD, with D3's dispersion, relaxed 32 placings and chose the endings and how the two lie. r²SCAN+rVV10 in our DFT code then relaxed the stack to 0.01 eV/Å, within any symmetry that it nearly had, and with the electrode's last 3 Å held where that potential left it. The DFT runs have no spin. It wasn't searched for unstable modes, and nothing tests whether the two would react.", "film": {"bulk_lattice_lengths_A": [6.155, 6.155, 6.155], "atoms": 90, "thickness_between_outer_atoms_A": 19.6, "plane_at_the_interface_before_relaxing": "3 Ba and 6 F"}, "electrode": {"bulk_lattice_lengths_A": [2.699, 2.699, 4.267], "atoms": 70, "thickness_between_outer_atoms_A": 9.9, "plane_at_the_interface_before_relaxing": "7 Ru", "strain_in_the_plane": "+2.0% and −2.3%"}, "shortest_distance_across": "2.30 Å, from the electrode's Ru to the film's F"}, "definitions": "The permittivity is along the film's normal. For a film of thickness t, 1/C per area is t/(ε ε₀) plus this one interface's inverse capacitance, and a capacitor's other interface adds its own. t counts from where the film would begin if all its atoms had the density of its middle, and each Å by which that plane is moved into the film adds 11.29/ε m²/F. A negative value only means that the film acts thinner than t. The added oxide thickness is the same quantity in Å of SiO₂. The electrode's imperfect screening is included. A small part of that, the Fermi level's rise within its bands, was worked out from its levels outside the program. Here t counts from 1.25 Å above the electrode's highest atom. Our DFT code's own output counts t from the input's dielectric_boundary, midway between the two sides, and lacks that small part, so it prints another value.", "with_relaxed_ions": {"method": "r²SCAN+rVV10, on 6×2 k-points with 0.15 eV of Gaussian smearing. A charged sheet over the film draws in 3×10¹² electrons per cm², and the values come from a straight line through the potential's change in the film. The ions relax in its field, at 0 K, with the film free along its normal and in shear but clamped in its plane. Constant forces cancel those that the first relaxation left.", "program": "Our DFT code (PAW, 500 eV)", "known_error": "The permittivity was a median of 4% from measurements at room temperature, on 39 crystals, but four of the five measured above 30 came out 18 to 110% too high. The inverse capacitance failed its check, and in trials on about 40 stacks a thicker film, a tighter relaxation or an electrode's finer k-mesh moved it by up to 0.8 m²/F, but for one that then fell into another structure.", "errors_from_the_lines_bend_and_any_leak_alone": {"permittivity": 0.03, "inverse_capacitance_m2_per_F": 0.06}, "static_permittivity": 7.41, "inverse_interface_capacitance_m2_per_F": -0.9, "added_oxide_thickness_A": -0.3}, "with_frozen_ions": {"method": "r²SCAN+rVV10, on 6×2 k-points with 0.15 eV of Gaussian smearing. A charged sheet over the film draws in 3×10¹² electrons per cm², and the values come from a straight line through the potential's change in the film. The ions are frozen.", "program": "Our DFT code (PAW, 500 eV)", "known_error": "The permittivity was 5% too high on average, against 36 measured crystals. This inverse capacitance wasn't compared with measurements. A k-mesh twice as fine moved it by up to 0.3 m²/F on ten electrodes. VASP repeated it within 0.5 on five of the six stacks that had a value in both codes.", "errors_from_the_lines_bend_and_any_leak_alone": {"permittivity": 0.002, "inverse_capacitance_m2_per_F": 0.05}, "electronic_permittivity": 2.3, "inverse_interface_capacitance_m2_per_F": -0.5, "added_oxide_thickness_A": -0.2}, "bulk_crystal": {"method": "The dielectric response of the film's bulk crystal in r²SCAN+rVV10, along the film's normal, at 0 K and in a fixed cell", "program": "our DFT code", "known_error": "Against measurements, the electronic value was 5% too high on average (41 crystals). The static one was a median of 5% off (43), but up to 60% too high where a mode is soft, and over three times too high in rutile.", "pressure_at_this_lattice_GPa": 0.2, "static_permittivity": 7.33, "electronic_permittivity": 2.3}, "structure": {"about": "As relaxed above. The first 90 atoms are the film's.", "cell_in_the_plane_A": [[4.352, 0.0], [0.0, 18.466]], "symbols": "Ba F F Ba F F Ba F F Ba F F Ba F F Ba F F Ba F F Ba F F Ba F F Ba F F Ba F F Ba F F Ba F F Ba F F Ba F F Ba F F Ba F F Ba F F Ba F F Ba F F Ba F F Ba F F Ba F F Ba F F Ba F F Ba F F Ba F F Ba F F Ba F F Ba F F Ru Ru Ru Ru Ru Ru Ru Ru Ru Ru Ru Ru Ru Ru Ru Ru Ru Ru Ru Ru Ru Ru Ru Ru Ru Ru Ru Ru Ru Ru Ru Ru Ru Ru Ru Ru Ru Ru Ru Ru Ru Ru Ru Ru Ru Ru Ru Ru Ru Ru Ru Ru Ru Ru Ru Ru Ru Ru Ru Ru Ru Ru Ru Ru Ru Ru Ru Ru Ru Ru", "positions_A": "2.18 3.09 37.76; 0.00 4.52 37.82; 0.00 1.65 37.83; 4.36 0.01 35.78; 2.18 1.56 35.70; 2.18 4.61 35.70; 2.18 3.09 33.50; 4.36 4.63 33.54; 0.00 1.54 33.54; 0.00 0.01 31.36; 2.18 1.55 31.34; 2.18 4.63 31.34; 2.18 3.09 29.16; 0.00 4.63 29.16; 0.00 1.55 29.18; 0.00 0.01 27.01; 2.18 1.55 26.99; 2.18 4.64 26.99; 2.18 3.11 24.81; 0.00 4.65 24.80; 0.00 1.57 24.85; 0.00 0.01 22.71; 2.18 1.54 22.66; 2.18 4.63 22.61; 2.18 3.02 20.44; 0.00 4.53 20.53; 0.00 1.53 20.54; 0.00 0.01 18.42; 2.18 1.46 18.23; 2.18 4.39 18.20; 2.18 9.24 37.75; 0.00 10.68 37.82; 0.00 7.80 37.82; 4.36 6.16 35.77; 2.18 7.71 35.69; 2.18 10.76 35.69; 2.18 9.24 33.49; 4.36 10.78 33.53; 0.00 7.70 33.53; 0.00 6.17 31.35; 2.18 7.70 31.33; 2.18 10.77 31.33; 2.18 9.24 29.14; 0.00 10.78 29.16; 0.00 7.70 29.16; 0.00 6.18 26.98; 2.18 7.71 26.95; 2.18 10.77 26.95; 2.18 9.24 24.74; 0.00 10.77 24.78; 0.00 7.71 24.78; 4.36 6.18 22.61; 2.18 7.73 22.53; 2.18 10.75 22.53; 2.18 9.24 20.25; 0.00 10.78 20.41; 0.00 7.70 20.41; 0.00 5.98 18.40; 2.18 7.38 18.24; 2.18 11.09 18.24; 2.18 15.39 37.76; 0.00 16.83 37.83; 0.00 13.95 37.82; 4.36 12.32 35.77; 2.18 13.87 35.70; 2.18 16.92 35.70; 2.18 15.39 33.50; 4.36 16.94 33.54; 0.00 13.85 33.54; 0.00 12.31 31.35; 2.18 13.85 31.34; 2.18 16.93 31.34; 2.18 15.39 29.16; 0.00 16.93 29.18; 0.00 13.85 29.16; 0.00 12.30 26.98; 2.18 13.84 26.99; 2.18 16.93 26.99; 2.18 15.37 24.81; 0.00 16.91 24.85; 0.00 13.83 24.80; 4.36 12.30 22.61; 2.18 13.85 22.61; 2.18 16.94 22.66; 2.18 15.46 20.44; 0.00 16.95 20.54; 0.00 13.95 20.53; 0.00 12.50 18.40; 2.18 14.09 18.20; 2.18 17.02 18.23; 0.00 2.64 6.00; 2.18 1.33 6.66; 0.00 1.33 8.18; 2.18 0.01 8.96; 0.00 2.64 10.55; 2.18 1.33 11.31; 0.00 1.33 12.91; 2.18 0.01 13.71; 0.00 2.66 15.22; 2.18 1.35 15.93; 0.00 5.28 6.00; 2.18 3.96 6.66; 0.00 3.96 8.18; 2.18 2.64 8.96; 0.00 5.28 10.54; 2.18 3.96 11.30; 0.00 3.96 12.89; 2.18 2.65 13.71; 0.00 5.28 15.16; 2.18 3.99 15.93; 0.00 7.92 6.00; 2.18 6.60 6.66; 0.00 6.60 8.18; 2.18 5.28 8.96; 0.00 7.92 10.54; 2.18 6.60 11.29; 0.00 6.60 12.87; 2.18 5.28 13.68; 0.00 7.93 15.17; 2.18 6.65 15.84; 0.00 10.56 6.00; 2.18 9.24 6.66; 0.00 9.24 8.18; 2.18 7.92 8.96; 0.00 10.56 10.54; 2.18 9.24 11.28; 0.00 9.24 12.87; 2.18 7.92 13.64; 0.00 10.55 15.17; 2.18 9.24 15.82; 0.00 13.20 6.00; 2.18 11.88 6.66; 0.00 11.88 8.18; 2.18 10.56 8.96; 0.00 13.20 10.54; 2.18 11.88 11.29; 0.00 11.88 12.87; 2.18 10.55 13.64; 0.00 13.20 15.16; 2.18 11.83 15.84; 0.00 15.83 6.00; 2.18 14.52 6.66; 0.00 14.52 8.18; 2.18 13.20 8.96; 0.00 15.84 10.55; 2.18 14.52 11.30; 0.00 14.52 12.89; 2.18 13.20 13.68; 0.00 15.82 15.22; 2.18 14.48 15.93; 0.00 0.01 6.00; 2.18 17.15 6.66; 0.00 17.15 8.18; 2.18 15.83 8.96; 0.00 0.01 10.55; 2.18 17.15 11.31; 0.00 17.15 12.91; 2.18 15.83 13.71; 0.00 0.01 15.17; 2.18 17.13 15.93"}, "run_times": ["structure search with the learned potential PET-MAD and D3 (160 atoms): 149 s on 16 vCPUs (Intel Xeon).", "r²SCAN+rVV10 relaxation of the stack in our DFT code (160 atoms): 591 s on 16 vCPUs (AMD EPYC).", "r²SCAN+rVV10 gating of the stack with frozen ions in our DFT code (160 atoms): 623 s on 32 vCPUs (AMD EPYC).", "r²SCAN+rVV10 gating of the stack with relaxed ions in our DFT code (160 atoms): 2,337 s on 60 vCPUs (Intel Xeon).", "r²SCAN+rVV10 dielectric response of the bulk crystal in our DFT code (3 atoms): 16 s on 16 vCPUs (AMD EPYC)."]}